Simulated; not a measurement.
{"formula": "CaScMg2", "space_group": "P4/mmm", "property": "electric field gradients and quadrupole couplings", "method": {"name": "r²SCAN", "program": "dft", "known_error": "In our tests on 74 crystals, none a known magnet or with a U, 83 quadrupole couplings lay typically 10% from the measured ones, but small ones can be far off, and in four salts with nearly degenerate d orbitals Fe's Mössbauer splittings were mostly 1.6 to 3 times too large."}, "notes": ["The gradients are for atoms at rest. Vzz is the tensor's principal value of largest size. A coupling is the size of eQVzz/h, for the isotope's tabulated quadrupole moment Q (Stone, IAEA, INDC(NDS)-0833, 2021).", "The gradients are those of the magnetic state, whose order, uneven filling of the orbitals or slight distortion can give a site a gradient or an asymmetry that the structure's symmetry forbids. Where it makes a site's atoms differ, the largest is given. An NQR line leaves out the hyperfine field of that order, which would split it."], "caution": "Some of these results are doubtful; see the notes after them.", "values": {"sites": {"Ca": {"Vzz_1e21_V_per_m2": -1.14, "asymmetry": 0.0, "isotope": "43Ca", "quadrupole_coupling_size_MHz": 1.13, "highest_NQR_line_MHz": 0.241}, "Sc": {"Vzz_1e21_V_per_m2": 2.05, "asymmetry": 0.0, "Vzz_axis": "along c", "isotope": "45Sc", "quadrupole_coupling_size_MHz": 10.9, "highest_NQR_line_MHz": 2.34}, "Mg": {"Vzz_1e21_V_per_m2": 0.03}}}, "structure": {"cell": {"a": 3.749, "c": 7.68}, "sites": [["Ca", "1a", 0, 0, 0], ["Sc", "1b", 0, 0, 0.5], ["Mg", "2h", 0.5, 0.5, 0.2816]], "relaxed_in": "r²SCAN", "starting_structure": "a calculated one from the Alexandria database"}, "ground_state": {"method": "r²SCAN", "program": "dft", "energy_above_hull_meV_per_atom": 59, "magnetic_order": "ferromagnetic", "kind_of_order_is_decided_in_this_method": false}, "notes_on_the_results": {"notes": ["At Ca and Mg, a coarser mesh of k-points may change the gradient by up to a quarter, or by 0.04 × 10²¹ V/m² where it is small.", "At Mg the asymmetry comes out as 0.00, and 25Mg's coupling and highest NQR line as 0.123 and 0.037 MHz. Only Vzz is given as a value, and it shows only that the gradient is near zero, since in a metal so small a one may be mostly the k-mesh's noise.", "The remaining notes are on the crystal's structure and ground state.", "The magnetic order is undecided, since the lowest states are too close to rank with confidence. DFT often gives a metal weak moments that the real one lacks, so this one's may not be real."]}, "run_times": {"this_property": ["r²SCAN single point with electric field gradients, 2 runs (4 atoms, spin-polarised): 28 s (3,584 k-points) and 73 s (9,000 k-points) on 16 vCPUs (AMD EPYC)."]}}